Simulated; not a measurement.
{"formula": "Ca4MgPd5", "space_group": "P4/mmm", "property": "Bader charges", "method": {"name": "r²SCAN, with Bader's analysis of the density", "program": "our DFT code", "known_error": "In our tests on over 100 crystals, our DFT code's and VASP's mean charges of an element differed by 0.01 e in the median, and by about 0.3 e at most, in perchlorates, where our DFT code's match a calculation with all the electrons."}, "notes": ["Sites are numbered by element in the order of the structure's list, and are given only where an element's atoms differ by 0.05 e or more.", "A Bader charge is not an oxidation state: in a salt it's usually smaller, and in an alloy it also counts how the atoms share the space.", "Our own script averages the atoms' charges, and gives any maximum of the density on a bond between two like atoms of a non-metal or metalloid to those atoms.", "Electrons between the atoms, as in an electride, count as an atom's unless the density has a maximum there."], "values": {"mean_charges_e": {"Ca": 1.33, "Mg": 1.56, "Pd": -1.37}, "charges_of_unlike_sites_e": {"Pd1": -1.33, "Pd2": -1.43, "Pd3": -1.34}, "mean_basin_volumes_Å3": {"Ca": 13.3, "Mg": 6.2, "Pd": 28.8}}, "structure": {"cell": {"a": 3.421, "c": 17.387}, "sites": [["Ca", "2g", 0, 0, 0.1896], ["Ca", "2g", 0, 0, 0.3964], ["Mg", "1a", 0, 0, 0], ["Pd", "1d", 0.5, 0.5, 0.5], ["Pd", "2h", 0.5, 0.5, 0.0817], ["Pd", "2h", 0.5, 0.5, 0.2926]], "relaxed_in": "r²SCAN", "starting_structure": "a calculated one from the Alexandria database"}, "ground_state": {"method": "r²SCAN", "program": "our DFT code", "energy_above_hull_meV_per_atom": 36, "magnetic_order": "none"}, "run_times": {"this_property": ["Our DFT code, r²SCAN single point with Bader charges (10 atoms, 400 k-points): 28 s on 4 vCPUs (AMD EPYC)."]}}